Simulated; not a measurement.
{"formula": "Ba2Cu2ZrSe5", "space_group": "C2/m", "property": "orbital make-up of the electronic states", "method": {"name": "r²SCAN+rVV10, with Löwdin's projections of the states", "program": "our DFT code", "known_error": "In our tests on 61 crystals, our DFT code and VASP agreed within 0.05 eV on a centre and 1 point on a share nine times in ten, but another choice of orbitals often changes a share by 10 to 60% of itself, and typically moves a centre by 0.1 eV, or by 0.3 for an early metal's d and 0.7 for a metal's p."}, "notes": ["Our DFT code projects the states on free atoms' orbitals, made orthogonal by Löwdin's method, and our own script averages over energy, so counts and shares are approximate.", "A shell's centre is the mean energy of the middle 80% of its filled states, over all its element's atoms, and its marks are the means around their 10% and 90% points. Its count includes its share of the bonds, so a formally empty shell has one too.", "Energies are from the valence-band top, and states are counted down to −12 eV, or −17 for Ba 5p, Zr 4d and Se 4p. A shell may have gaps between its marks, so its centre is a mean and needn't be a level. Weight in a distant band can pull a mark far out, and the centre too.", "The shares of the highest filled and the lowest empty state are means over any states that are degenerate with them. Those within 0.3 eV can differ, since a flatter band nearby can outweigh that state.", "The rest of the states lies in shells that aren't named, such as most elements' outer s, or in no orbital, as between the atoms. Most metals' empty p shells aren't projected on, so their neighbours' counts and shares take in part of that weight.", "The empty d shell of Ba is projected on for the shares, and not for the counts.", "The d shell of Ba is wide enough to take in part of the neighbours' states, so its weight in the filled states can be too high.", "These states are calculated without spin–orbit coupling, which would split Ba 5p and Se 4p.", "The remaining notes are on the crystal's structure and ground state.", "r²SCAN+rVV10 puts Cu's and Ag's filled d levels too high, so such a compound's gap is typically 0.6 to 1.1 eV too narrow, and can close."], "structure": {"cell": {"a": 14.056, "b": 4.104, "c": 9.487, "beta": 115.69}, "sites": [["Ba", "4i", 0.1762, 0, 0.7016], ["Cu", "4i", 0.4505, 0, 0.7167], ["Zr", "2a", 0, 0, 0], ["Se", "2d", 0, 0.5, 0.5], ["Se", "4i", 0.1459, 0, 0.3031], ["Se", "4i", 0.3852, 0, 0.0521]], "relaxed_in": "r²SCAN+rVV10", "starting_structure": "a calculated one, made by putting other elements into a structure from the Materials Project or the Crystallography Open Database and relaxing it with the learned potential PET-OMat"}, "values": {"filled_shells": {"Ba 5p": {"electrons_per_atom": 6.0, "centre_eV": -13.24, "lower_mark_eV": -14.1, "upper_mark_eV": -12.3}, "Cu 3d": {"electrons_per_atom": 9.7, "centre_eV": -2.34, "lower_mark_eV": -3.8, "upper_mark_eV": -1.0}, "Zr 4d": {"electrons_per_atom": 2.7, "centre_eV": null, "lower_mark_eV": null, "upper_mark_eV": -1.3}, "Se 4p": {"electrons_per_atom": 5.0, "centre_eV": -3.19, "lower_mark_eV": -5.0, "upper_mark_eV": -1.0}}, "shares_within_0.3_eV_of_the_valence_band_top_percent": {"Se 4p": 59, "Cu 3d": 32, "Ba 5d": 3, "Zr 4d": 2, "the rest": 3}, "shares_within_0.3_eV_of_the_conduction_band_bottom_percent": {"Zr 4d": 69, "Se 4p": 13, "Ba 5d": 5, "Cu 3d": 5, "the rest": 8}, "shares_of_the_highest_filled_state_percent": {"Se 4p": 64, "Cu 3d": 33, "Ba 5d": 1, "the rest": 2}, "shares_of_the_lowest_empty_state_percent": {"Zr 4d": 67, "Ba 5d": 11, "Se 4p": 8, "Cu 3d": 5, "the rest": 10}}, "ground_state": {"method": "r²SCAN+rVV10", "program": "our DFT code", "energy_above_hull_meV_per_atom": 0, "magnetic_order": "none"}, "notes_on_the_results": {"notes": ["Part of Zr 4d lies far down, among the s bands, which pull its lower mark down to −9.2 eV, and can pull its centre too, which comes out at −3.58 eV, so neither is given as a value.", "The highest energy at which Ba 5p holds most of the states is −12.51 eV, and the next band begins 0.45 eV above that."]}, "run_times": {"this_property": ["Our DFT code, r²SCAN+rVV10 single point with density of states, 2 runs (10 atoms, 8×8×8 k-mesh, 15×15×15 k-mesh for the density of states): 96 s to 2.3 min each on 16 vCPUs (AMD EPYC).", "Of these, the runs added for the analysis of the shells (methods run: r²SCAN+rVV10) used 26 vCPU-minutes.", "Of these, the runs added for the analysis of the band edges (methods run: r²SCAN+rVV10) used 36 vCPU-minutes.", "A calculation may also rest on runs that weren't added for it."]}}